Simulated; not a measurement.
{"formula": "CsGeP", "space_group": "P6_3mc", "property": "spin–orbit splittings at the band edges", "method": {"name": "r²SCAN with spin–orbit coupling", "program": "dft", "known_error": "In our tests on 11 semiconductors with no atom heavier than tellurium, r²SCAN's split-off energies were typically 5% under the measured ones (in Carrier and Wei, arXiv:cond-mat/0403409), while its gaps are usually too narrow, and its spin splittings have had only one test against measurement (Sakano et al., arXiv:1205.3005)."}, "notes": ["The bands, and so the gap, were made self-consistent with spin–orbit coupling, with no atom moved.", "Coordinates of k are in the reciprocal axes of the conventional cell."], "caution": "The crystal's structure or ground state is in some doubt; see the notes after the results.", "structure": {"cell": {"a": 3.831, "c": 13.389}, "sites": [["Cs", "2b", "1/3", "2/3", 0], ["Ge", "2a", 0, 0, 0.22], ["P", "2b", "1/3", "2/3", 0.3025]], "relaxed_in": "r²SCAN+rVV10", "starting_structure": "a guess, made by putting other elements into a structure that a learned potential had relaxed, and scaling its cell"}, "values": {"r²SCAN_gap_without_the_coupling_eV": 0.45, "r²SCAN_gap_with_the_coupling_eV": 0.44, "valence_top_at": "near k = (0.03, 0.01, 0)", "conduction_bottom_at": "M", "valence_spin_splitting_meV": 24, "conduction_spin_splitting_meV": 0, "conduction_spin_splitting_coefficient_α_eV_Å": "under 0.05"}, "ground_state": {"method": "r²SCAN+rVV10", "program": "dft", "energy_above_hull_meV_per_atom": 109, "magnetic_order": "none"}, "notes_on_the_results": {"notes": ["Without the coupling, neither edge is a threefold level that lies clear of the other bands, so no split-off energy is given.", "Spins at the valence edge: the band's two branches lie 24 meV apart. The edge lies 0.070 Å⁻¹ from Γ, where time reversal makes them meet, and 22 meV higher than the band there. The mean of the two branches is higher at the edge too, and without the coupling the edge already lies 0.06 Å⁻¹ from Γ. So it has been moved by something besides the splitting, and no linear coefficient describes it. Close to Γ the band's branches part by 2αk, with α of 0.23 eV Å across [0 0 1] and next to nothing along it, which doesn't count as the edge's.", "Spins at the conduction edge: the band's two branches lie within 1 meV of each other. Near M they have no splitting that is linear in k, or one with a coefficient under 0.05 eV Å. The fit gives about 0.010, which is too small to be resolved here.", "The remaining notes are on the crystal's structure and ground state.", "In r²SCAN+rVV10, a gap as narrow as this crystal's is often half the real one, or less."]}, "run_times": {"this_property": ["r²SCAN single point, 2 runs (6 atoms): 5 s (72 k-points) and 9 s (300 k-points) on 4 vCPUs (Intel Xeon).", "r²SCAN single point with band energies, 3 runs (6 atoms, 192 k-points): from 11 s (bands at 14 k-points) to 21 s (bands at 78 k-points) on 4 vCPUs (Intel Xeon), summing to 44 s.", "r²SCAN+SOC single point with band energies (6 atoms, 98 k-points, with a search for the band edges over many further k-points): 14 s on 16 vCPUs (Intel Xeon).", "Together these used 7.6 vCPU-minutes."]}}